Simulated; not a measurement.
{"formula": "MgIn2Te4", "space_group": "R-3m", "property": "Bader charges", "method": {"name": "r²SCAN+rVV10, with Bader's analysis of the density", "program": "our DFT code", "known_error": "In our tests on over 100 crystals, our DFT code's and VASP's mean charges of an element differed by 0.01 e in the median, and by about 0.3 e at most, in perchlorates, where our DFT code's match a calculation with all the electrons."}, "notes": ["Sites are numbered by element in the order of the structure's list, and are given only where an element's atoms differ by 0.05 e or more.", "A Bader charge is not an oxidation state: in a salt it's usually smaller, and in an alloy it also counts how the atoms share the space.", "Our own script averages the atoms' charges, and gives any maximum of the density on a bond between two like atoms of a non-metal or metalloid to those atoms.", "The values leave out spin–orbit coupling.", "The remaining notes are on the crystal's structure and ground state.", "Without spin–orbit coupling, a narrow gap in r²SCAN+rVV10 of a compound of Sb, Te, Hg or Tl can be too wide as well as too narrow.", "With spin–orbit coupling a gap in r²SCAN+rVV10 is usually too narrow, so it needn't be nearer the real one than the gap without."], "caution": "The crystal's structure or ground state is in some doubt; see the notes after the results.", "structure": {"cell": {"a": 4.381, "c": 43.156}, "sites": [["Mg", "3a", 0, 0, 0], ["In", "6c", 0, 0, 0.2365], ["Te", "6c", 0, 0, 0.1275], ["Te", "6c", 0, 0, 0.2993]], "relaxed_in": "r²SCAN+rVV10", "starting_structure": "a guess, made by putting other elements into a known structure and scaling its cell"}, "values": {"mean_charges_e": {"Mg": 1.64, "In": 0.81, "Te": -0.82}, "charges_of_unlike_sites_e": {"Te1": -0.57, "Te2": -1.07}, "mean_basin_volumes_Å3": {"Mg": 6.6, "In": 24.7, "Te": 45.7}}, "ground_state": {"method": "r²SCAN+rVV10", "program": "our DFT code", "energy_above_hull_meV_per_atom": 11, "magnetic_order": "none"}, "notes_on_the_results": {"notes": ["The remaining notes are on the crystal's structure and ground state.", "The crystal lies 11 meV per atom above another structure of this formula, one from the Materials Project in space group I-4."]}, "run_times": {"this_property": ["Our DFT code, r²SCAN+rVV10 single point with Bader charges (7 atoms, 196 k-points): 20 s on 4 vCPUs (AMD EPYC)."]}}